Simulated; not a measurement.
{"material": "amorphous Zr₀.₉Sc₀.₁O₁.₁₉N₀.₅₁ on GaN", "family": "amorphous insulators on GaN and silicon carbide", "design": {"channel": "GaN", "host": "Zr", "guest": "Sc", "share": 0.1, "nitrogen": 0.3}, "what": "one cell of amorphous Zr₀.₉Sc₀.₁O₁.₁₉N₀.₅₁", "formula": "Sc4Zr35N20O46", "method": "Quenched from the melt with the learned potential PET-MAD, which also gave the vibrations, and relaxed with its cell in r²SCAN (our DFT code). The gap with vibrations is from one snapshot, so its difference from the gap at rest is noisy. A gap is at Γ. It passes over one filled level for every 20 anions, and up to as many empty ones that are spread over fewer than ten atoms. The optical permittivity is from r²SCAN in VASP.", "check_against_measurements": {"summary": "Barriers for holes were compared with 18 photoemission values from three groups, mostly of simple oxides on GaN. A change of insulator within one group's values was 0.63 eV off, against 1.03 eV for predicting no change, but among the metal oxides alone it was hardly better than predicting no change. Barriers for electrons failed the same check (1.6 eV off, no better than no change), and oxynitrides, the interface's own dipole and the other properties are unchecked.", "properties": {"barrier for holes": {"bar": "missed, with an error in a change of 0.63 eV, where 0.5 was allowed and predicting no change gives 1.03", "least_change_taken_as_resolved": "0.65 eV"}}, "failed": {"barrier for electrons": "an error in a change of 1.63 eV, against a bar of 0.50 and 1.60 for predicting no change"}}, "known_limit": "Against 12 measured cases on GaN and SiC, ten of this method's conduction edges were within about 0.8 eV, as often high as low. MgO's was about 3 eV too low, and that of an oxide of Al and Ti 1.5 eV too high. So a change in the barrier for electrons between insulators was no better than predicting none.", "caveats": ["By our own rule, a cell is partly crystallised if its cations' strongest Bragg peak is over half a perfect crystal's. Glassy ones have 0.15 to 0.4 of it, and some lie between.", "The hybrid's gaps of these glasses can miss those of real films by about 2 eV either way. Silica's is 9.9 eV against a measured 8.9 (Afanas'ev and Stesmans, 2000), and MgO's barriers on GaN are 2.3 eV for holes and 0.1 for electrons, against a measured 1.2 and 2.8 (Supardan and colleagues, 2019)."], "quench_ps": 13.8, "partly_crystallised": false, "density_g_cm3": 5.351, "optical_permittivity_zz": 5.548, "gap_ev": {"r2scan": 3.072, "hse06": 3.876, "dielectric_dependent_pbe0": 4.074, "dielectric_dependent_pbe0_with_vibrations": 3.77}, "cations": {"Sc": {"anions_around": 5.75, "median_bond_angstrom": 2.142}, "Zr": {"anions_around": 6.371, "median_bond_angstrom": 2.162}}, "largest_force_left_ev_angstrom": 0.043, "structure_from_learned_potential": {"lattice_angstrom": [[11.112, 0.0, 0.0], [0.0, 11.112, 0.0], [0.0, 0.0, 11.112]], "sites_fractional": [["Zr", 0.7866, 0.9092, 0.2021], ["O", 0.5358, 0.1579, 0.6642], ["O", 0.9951, 0.2385, 0.859], ["Zr", 0.5295, 0.2608, 0.028], ["Zr", 0.8754, 0.1804, 0.0127], ["O", 0.6777, 0.7968, 0.2919], ["N", 0.1937, 0.6097, 0.0716], ["Zr", 0.7444, 0.4445, 0.0759], ["N", 0.8658, 0.496, 0.2152], ["O", 0.9871, 0.6013, 0.9694], ["O", 0.3254, 0.5707, 0.8685], ["O", 0.993, 0.1906, 0.3975], ["N", 0.0312, 0.0788, 0.0406], ["N", 0.181, 0.8671, 0.4753], ["Zr", 0.1615, 0.2224, 0.9572], ["Sc", 0.6737, 0.9606, 0.9195], ["Zr", 0.5863, 0.6833, 0.0258], ["O", 0.7594, 0.2649, 0.4104], ["Zr", 0.8125, 0.8239, 0.6108], ["Zr", 0.5952, 0.1933, 0.3105], ["N", 0.3114, 0.0712, 0.6225], ["Zr", 0.9255, 0.35, 0.317], ["Zr", 0.8064, 0.3478, 0.5738], ["Zr", 0.8384, 0.0793, 0.4629], ["O", 0.524, 0.92, 0.7532], ["O", 0.5262, 0.0874, 0.9339], ["O", 0.2861, 0.0778, 0.9429], ["Zr", 0.519, 0.4811, 0.2535], ["N", 0.4396, 0.8336, 0.5171], ["N", 0.8573, 0.653, 0.7286], ["N", 0.9576, 0.9632, 0.5883], ["O", 0.7374, 0.5778, 0.9343], ["Zr", 0.3115, 0.9686, 0.378], ["Zr", 0.2393, 0.4865, 0.3896], ["N", 0.6292, 0.337, 0.1916], ["Zr", 0.2792, 0.7479, 0.177], ["O", 0.1426, 0.5932, 0.5046], ["N", 0.7104, 0.9541, 0.534], ["N", 0.4663, 0.1386, 0.1705], ["Zr", 0.3494, 0.2191, 0.4982], ["Sc", 0.5115, 0.7525, 0.3629], ["O", 0.3426, 0.2988, 0.0305], ["Sc", 0.2796, 0.718, 0.5267], ["Zr", 0.9956, 0.4349, 0.8583], ["Zr", 0.5389, 0.9871, 0.5765], ["Zr", 0.4117, 0.9738, 0.0678], ["O", 0.8842, 0.478, 0.46], ["Zr", 0.4602, 0.7551, 0.7112], ["N", 0.8997, 0.7197, 0.475], ["N", 0.4057, 0.8781, 0.2453], ["Zr", 0.6838, 0.5784, 0.7516], ["Zr", 0.0246, 0.8203, 0.3693], ["Zr", 0.0217, 0.5955, 0.1659], ["Zr", 0.3893, 0.1446, 0.7902], ["O", 0.1615, 0.9453, 0.2491], ["O", 0.9467, 0.413, 0.6773], ["O", 0.3539, 0.6321, 0.374], ["O", 0.9007, 0.3783, 0.0046], ["O", 0.5174, 0.4639, 0.036], ["N", 0.2454, 0.1524, 0.3615], ["O", 0.2651, 0.2781, 0.7828], ["O", 0.6058, 0.5835, 0.3796], ["O", 0.5399, 0.8628, 0.0166], ["N", 0.4483, 0.3229, 0.3691], ["O", 0.6661, 0.5927, 0.1631], ["N", 0.8207, 0.1791, 0.6349], ["O", 0.2647, 0.8049, 0.7166], ["O", 0.3268, 0.4454, 0.2187], ["Zr", 0.268, 0.4693, 0.7205], ["N", 0.9104, 0.7443, 0.2166], ["O", 0.2608, 0.3812, 0.543], ["Zr", 0.1717, 0.6806, 0.903], ["O", 0.1331, 0.6924, 0.2839], ["O", 0.4754, 0.0836, 0.4282], ["O", 0.1576, 0.2368, 0.1469], ["O", 0.5429, 0.6631, 0.8478], ["O", 0.4359, 0.6453, 0.1382], ["O", 0.4934, 0.2936, 0.8407], ["O", 0.6993, 0.2933, 0.9592], ["O", 0.0984, 0.0337, 0.7915], ["O", 0.7494, 0.8014, 0.0157], ["O", 0.1533, 0.4061, 0.943], ["O", 0.929, 0.9726, 0.3128], ["Zr", 0.6594, 0.2399, 0.7768], ["Zr", 0.9187, 0.0609, 0.7435], ["O", 0.7737, 0.1093, 0.8551], ["N", 0.1138, 0.5613, 0.7509], ["O", 0.7143, 0.0523, 0.3087], ["N", 0.6815, 0.4048, 0.6919], ["Zr", 0.8753, 0.7343, 0.8988], ["O", 0.6338, 0.7119, 0.6378], ["Zr", 0.9821, 0.5791, 0.5964], ["Zr", 0.1743, 0.9506, 0.6435], ["Zr", 0.3288, 0.4854, 0.0302], ["Sc", 0.1355, 0.9548, 0.9555], ["N", 0.2715, 0.8407, 0.0169], ["O", 0.0884, 0.4445, 0.296], ["O", 0.8186, 0.8935, 0.7955], ["O", 0.0404, 0.8138, 0.8917], ["Zr", 0.7866, 0.6363, 0.3247], ["O", 0.3732, 0.5966, 0.6377], ["O", 0.9015, 0.2233, 0.1884], ["Zr", 0.0667, 0.1052, 0.2428], ["Zr", 0.3266, 0.2524, 0.2225], ["O", 0.7604, 0.033, 0.0677]]}, "structure_after_r2scan": {"lattice_angstrom": [[11.097, -0.224, -0.177], [-0.224, 11.12, 0.136], [-0.177, 0.136, 11.046]], "sites_fractional": [["Zr", 0.7845, 0.9098, 0.1999], ["O", 0.5253, 0.1606, 0.6589], ["O", 0.9867, 0.2412, 0.8563], ["Zr", 0.5248, 0.2605, 0.0254], ["Zr", 0.8709, 0.1817, 0.0122], ["O", 0.6792, 0.7929, 0.2905], ["N", 0.1977, 0.6036, 0.0719], ["Zr", 0.7443, 0.4442, 0.0712], ["N", 0.8688, 0.4952, 0.2117], ["O", 0.9912, 0.6046, 0.9663], ["O", 0.326, 0.5766, 0.868], ["O", 0.9973, 0.1944, 0.4], ["N", 0.0219, 0.0773, 0.039], ["N", 0.1782, 0.8651, 0.481], ["Zr", 0.1584, 0.2199, 0.9483], ["Sc", 0.6673, 0.957, 0.9155], ["Zr", 0.5903, 0.682, 0.0283], ["O", 0.7625, 0.2637, 0.4056], ["Zr", 0.815, 0.8253, 0.6106], ["Zr", 0.5969, 0.1875, 0.3078], ["N", 0.3048, 0.0665, 0.624], ["Zr", 0.9237, 0.3499, 0.3175], ["Zr", 0.8013, 0.3497, 0.5713], ["Zr", 0.8411, 0.0813, 0.4618], ["O", 0.5346, 0.9172, 0.7587], ["O", 0.5208, 0.0862, 0.9325], ["O", 0.2834, 0.0777, 0.9512], ["Zr", 0.5264, 0.4773, 0.2547], ["N", 0.4373, 0.8345, 0.5239], ["N", 0.8571, 0.6533, 0.7278], ["N", 0.9572, 0.9689, 0.5954], ["O", 0.7399, 0.5816, 0.934], ["Zr", 0.3108, 0.9686, 0.3824], ["Zr", 0.2425, 0.4823, 0.3914], ["N", 0.6291, 0.3348, 0.187], ["Zr", 0.2897, 0.7349, 0.1817], ["O", 0.1444, 0.5801, 0.5046], ["N", 0.7094, 0.9518, 0.5313], ["N", 0.4629, 0.1374, 0.1699], ["Zr", 0.362, 0.2198, 0.5023], ["Sc", 0.517, 0.7528, 0.3759], ["O", 0.3416, 0.3007, 0.0291], ["Sc", 0.2746, 0.7167, 0.5272], ["Zr", 0.9924, 0.4387, 0.8554], ["Zr", 0.5438, 0.9861, 0.5814], ["Zr", 0.4128, 0.9697, 0.071], ["O", 0.8786, 0.4843, 0.4544], ["Zr", 0.4549, 0.7538, 0.7176], ["N", 0.904, 0.7264, 0.4746], ["N", 0.4043, 0.8761, 0.2539], ["Zr", 0.6808, 0.5787, 0.748], ["Zr", 0.0281, 0.8238, 0.3567], ["Zr", 0.0244, 0.5948, 0.1627], ["Zr", 0.379, 0.1415, 0.7909], ["O", 0.1567, 0.9534, 0.2527], ["O", 0.9458, 0.4154, 0.6726], ["O", 0.3534, 0.6353, 0.3763], ["O", 0.8994, 0.3808, 0.0018], ["O", 0.5194, 0.4673, 0.0309], ["N", 0.2482, 0.1545, 0.3637], ["O", 0.2596, 0.2739, 0.7815], ["O", 0.6099, 0.5802, 0.3831], ["O", 0.5381, 0.8589, 0.0237], ["N", 0.4604, 0.3177, 0.369], ["O", 0.6726, 0.5879, 0.1651], ["N", 0.8221, 0.1806, 0.6308], ["O", 0.2645, 0.8028, 0.7262], ["O", 0.3309, 0.4416, 0.2226], ["Zr", 0.2604, 0.4706, 0.7219], ["N", 0.9124, 0.7447, 0.2128], ["O", 0.2747, 0.3773, 0.5438], ["Zr", 0.1746, 0.6853, 0.9011], ["O", 0.1369, 0.6956, 0.281], ["O", 0.477, 0.0798, 0.4307], ["O", 0.1578, 0.2375, 0.1413], ["O", 0.5484, 0.6649, 0.8488], ["O", 0.4432, 0.6395, 0.1431], ["O", 0.4888, 0.2927, 0.8361], ["O", 0.6958, 0.2913, 0.9577], ["O", 0.1025, 0.0441, 0.798], ["O", 0.7498, 0.8035, 0.0141], ["O", 0.1566, 0.4063, 0.9291], ["O", 0.9283, 0.9754, 0.3131], ["Zr", 0.6521, 0.2406, 0.7769], ["Zr", 0.9184, 0.0673, 0.7485], ["O", 0.7668, 0.1084, 0.8499], ["N", 0.1122, 0.569, 0.7479], ["O", 0.7152, 0.0506, 0.3072], ["N", 0.6812, 0.4043, 0.6894], ["Zr", 0.8749, 0.7369, 0.8985], ["O", 0.6305, 0.7122, 0.636], ["Zr", 0.9812, 0.5852, 0.5925], ["Zr", 0.1649, 0.9472, 0.6493], ["Zr", 0.3296, 0.4854, 0.0299], ["Sc", 0.1312, 0.9543, 0.9664], ["N", 0.2701, 0.8392, 0.0222], ["O", 0.0899, 0.4439, 0.294], ["O", 0.8187, 0.8935, 0.7957], ["O", 0.0438, 0.8164, 0.8832], ["Zr", 0.7911, 0.6325, 0.3237], ["O", 0.3709, 0.5975, 0.6399], ["O", 0.904, 0.225, 0.1881], ["Zr", 0.0658, 0.1124, 0.2459], ["Zr", 0.3282, 0.2505, 0.2221], ["O", 0.7518, 0.0356, 0.067]]}, "run_times": ["r²SCAN and HSE06 on the channel's crystal in our DFT code (4 atoms): 11 s on 16 vCPUs (Intel Xeon).", "melt, quench and vibrations of the glass with PET-MAD, 6 runs (105 atoms): 1,073 to 1,722 s each on 4 vCPUs (AMD EPYC, Intel Xeon).", "r²SCAN relaxation of the glass in our DFT code, 6 runs (105 atoms): 240 to 597 s each on 16 vCPUs (Intel Xeon).", "levels of the glass in our DFT code, once with HSE06 and twice with dielectric-dependent PBE0, 6 runs (105 atoms): 336 to 486 s each on 16 vCPUs (Intel Xeon).", "melt and quench of the insulator on the channel with PET-MAD, 10 runs (284 atoms): 805 to 1,243 s each on 16 vCPUs (AMD EPYC, Intel Xeon).", "r²SCAN relaxation of the stack in our DFT code, 10 runs (374 atoms): 379 to 1,194 s each on 16 vCPUs (Intel Xeon)."]}